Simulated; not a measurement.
{"formula": "BeTe", "space_group": "F-43m", "property": "the elastic constants, and the bulk, shear and Young's moduli", "method": {"name": "small strains, starting from the crystal as relaxed in PBEsol", "program": "our DFT code", "run_in": "PBEsol", "as_run": ["Our DFT code strained the relaxed crystal, in PBEsol."], "in_general": "The cell is strained slightly along each independent direction, its atoms are relaxed, and the elastic constants are read from the stresses, in the ground state's own method and magnetic order. The moduli are Hill's means for a dense polycrystal at 0 K. They say how a perfect crystal gives at first, and nothing of when it yields or breaks. Our DFT code, VASP or ABINIT gives the forces and stresses, and our own scripts fit the constants to them. Outside our DFT code they also relax the atoms, and they correct VASP's stress for its cutoff."}, "notes": ["Our DFT code strained the relaxed crystal, in PBEsol."], "structure": {"cell": {"a": 5.606}, "sites": [["Be", "4a", 0, 0, 0], ["Te", "4c", 0.25, 0.25, 0.25]], "relaxed_in": "PBEsol", "starting_structure": "a calculated one from the Materials Project"}, "values": {"bulk_modulus_in_GPa": 60, "shear_modulus_in_GPa": 41, "Young's_modulus_in_GPa": 100}, "notes_on_the_results": {"notes": ["Elastic constants in GPa (atoms relaxed under strains of about 1%): C₁₁ = 100, C₁₂ = 40.2, C₄₄ = 50.5.", "A polycrystal, by Hill's mean: bulk modulus 60.2 GPa, shear modulus 40.9 GPa, Young's modulus 100 GPa, Poisson's ratio 0.22."]}, "run_times": {"this_calculation": ["Our DFT code, PBEsol relaxation in a fixed cell for the elastic constants, 2 runs (2 atoms, 432 k-points, 3 steps): 3 to 13 s each on 4 vCPUs (Intel Xeon)."]}}